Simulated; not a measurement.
{"formula": "Na3Tl3PdO8", "space_group": "R-3m", "property": "relaxed structure and formation energy", "method": {"name": "r²SCAN", "program": "our DFT code", "known_error": "On oxides and halides in our tests, it missed measured formation enthalpies by 0.07 eV per atom and volumes by 1% on average. Its competing phases and elements may have used any of our builds. Put on one zero, their energies agreed within 0.13 meV per atom in nine of ten, but about one magnetic run in fifty ended in another state."}, "notes": ["A learned potential took the relaxation's first steps, and DFT finished it. No distortion of lower symmetry was looked for, except any that an order of spins or orbitals brings, so the crystal may be unstable against one.", "The values with spin–orbit coupling rest on a further run, with no atom moved. All the others leave it out. In our tests on six compounds, our DFT code and VASP differed by 0.01 eV per atom on average in the coupling's effect on the formation energy.", "The hull is built from a list of measured and predicted phases of these elements, in the same method. Most of those were relaxed by a learned potential and then loosely by DFT, which in a few left the potential's cell as it was.", "In our tests the cohesive energies of 22 transition metals missed by 0.4 eV per atom on average, and a compound carries its elements' errors in proportion.", "Without spin–orbit coupling, which lowers free atoms of Tl, Pb, Bi and Po, the cohesive energy is too high.", "A label such as O1 counts that element's sites, in the structure's order.", "The formation energy is relative to bcc Na, hcp Tl, fcc Pd (ferromagnetic in r²SCAN, unlike the real metal; the moments lower that metal by about 10 meV per Pd atom) and O₂ molecules.", "Our list of phases has no other structure of this formula, so none was compared.", "In our tests on compounds of Rh, Ir, Pd, Pt or Au with oxygen or a halogen, the gap in r²SCAN was typically 30 to 50% narrower than HSE06's, which may itself be too wide."], "structure": {"cell": {"a": 6.623, "c": 16.331}, "sites": [["Na", "9d", 0.5, 0, 0.5], ["Tl", "9e", 0.5, 0, 0], ["Pd", "3a", 0, 0, 0], ["O", "6c", 0, 0, 0.2576], ["O", "18h", 0.147, 0.853, 0.0677]], "relaxed_in": "r²SCAN", "before_relaxation": {"source": "a calculated one from the Alexandria database", "space_group": "R-3m", "cell": {"a": 6.718, "c": 16.667}, "sites": [["Na", "9d", 0.5, 0, 0.5], ["Tl", "9e", 0.5, 0, 0], ["Pd", "3a", 0, 0, 0], ["O", "6c", 0, 0, 0.2579], ["O", "18h", 0.147, 0.853, 0.0675]]}}, "values": {"formation_energy_eV_per_atom": -1.099, "energy_above_hull_meV_per_atom": 0, "cohesive_energy_eV_per_atom": 3.52, "band_gap_eV": 1.42, "gap_is_direct": true, "least_direct_gap_eV": 1.42, "density_g_per_cm3": 7.36, "volume_Å3_per_atom": 13.78, "magnetic_order": "none", "formation_energy_with_spin_orbit_eV_per_atom": -1.081, "band_gap_with_spin_orbit_eV": 1.38, "least_direct_gap_with_spin_orbit_eV": 1.38, "dimensions_of_bonding": 3, "is_polar": false, "nearest_neighbours_Å": {"Pd–O": 2.02, "Tl–O": 2.28, "Na–O": 2.42}, "neighbours": {"Na": "6 O (2 at 2.42 and 4 at 2.43 Å) [NaO₆ octahedron, angles 74 to 106°]", "Tl": "6 O (2 at 2.28 and 4 at 2.32 Å) [TlO₆ octahedron, angles 74 to 106°]", "Pd": "6 O at 2.02 Å [PdO₆ octahedron]", "O1": "3 Tl at 2.28 Å and 3 Na at 2.42 Å", "O2": "1 Pd at 2.02 Å, 2 Tl at 2.32 Å and 2 Na at 2.43 Å"}, "shortest_distances_of_other_pairs_Å": {"Na–Na": 3.31, "Tl–Tl": 3.31, "Tl–Pd": 3.31, "Na–Tl": 3.33, "Na–Pd": 3.33}, "lowest_mixture_of_other_formulas": [{"formula": "NaTlO2", "space_group": "R-3m", "share_of_atoms": 0.622, "formation_energy_eV_per_atom": -1.212, "structure_is_from": "the Materials Project"}, {"formula": "Tl2Pd2O7", "space_group": "Fd-3m", "share_of_atoms": 0.244, "formation_energy_eV_per_atom": -0.725, "structure_is_by_analogy": true}, {"formula": "Na2PdO3", "space_group": "Fddd", "share_of_atoms": 0.133, "formation_energy_eV_per_atom": -1.252, "structure_is_by_analogy": true}], "energy_above_that_mixture_meV_per_atom": -1}, "notes_on_the_results": {"notes": ["Through its 6 O, Na shares edges with 4 Na, 4 Tl and 2 Pd, and corners with 6 Tl. Through its 6 O, Tl shares edges with 4 Na, 4 Tl and 2 Pd, and corners with 6 Na. Through its 6 O, Pd shares edges with 6 Na and 6 Tl.", "The relaxed crystal is itself among the listed phases, one from Alexandria.", "No moments survive from a start with parallel spins.", "The band gap is direct, at Γ."]}, "run_times": {"relaxation_and_ground_state": ["The learned potential PET-MAD, first guess at the structure, which DFT may not use (15 atoms): 15 s on 4 vCPUs (Intel Xeon).", "Our DFT code, r²SCAN single point, 3 runs (15 atoms): from 9 s (3×3×3 k-mesh) to 23 s (6×6×6 k-mesh) on 4 vCPUs (Intel Xeon), summing to 47 s.", "Our DFT code, r²SCAN relaxation (15 atoms, 4×4×4 k-mesh, 6 steps): 16 s on 4 vCPUs (Intel Xeon).", "Our DFT code, r²SCAN single point with band energies, 2 runs (15 atoms, 50 k-points): 9 s (bands at 3 k-points) and 22 s (bands at 50 k-points) on 4 vCPUs (Intel Xeon).", "Our DFT code, r²SCAN+SOC single point with band energies (15 atoms, 3×3×3 k-mesh, bands at 8 k-points): 9 s on 16 vCPUs (Intel Xeon).", "Together these used 9.7 vCPU-minutes."]}}